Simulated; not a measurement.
{"formula": "Sc2GeSe4", "space_group": "Fd-3m", "property": "point defect", "of": {"defect": "Mn on Ge's site"}, "method": {"name": "HSE06 supercell at one k-point, with the atoms held where r²SCAN+rVV10 left them after a search in PBEsol, and corrected for its size", "program": "VASP 6.6.1, with our DFT code for the band gap and the permittivities, and pydefect 0.10.1 for the correction", "known_error": "Twelve levels of V to Ni in five semiconductors, none an oxide or halide, lay 0.2 eV too near the valence band on average and up to 0.75."}, "notes": ["Charges from +3 to −1 were calculated, in a supercell of 56 atoms whose images lie 11.3 Å apart. There, at one mean-value k-point, away from Γ, VASP relaxed 28 defect structures with PBEsol, and then, with r²SCAN+rVV10, the best at each charge that the defect held. A relaxation stops, often at its first step in the second functional, once it is predicted to gain under 4 meV more in the first or 8 meV in the second, and that gain is counted. One that runs out of steps may have up to 50 meV left. The size correction (after Kumagai and Oba) uses a static permittivity of 21.", "VASP then ran HSE06 on four of the defect's structures and on the perfect cell, with the atoms held. Those are the states that were stable in r²SCAN or might become so, with any other spin that lay lowest in PBEsol but that neither of the two could hold, and the hybrid hasn't tested any other charge. The valence-band top is the perfect cell's highest level, moved by r²SCAN's step from its k-point to the true top, and the gap of 1.2 eV is HSE06's by our DFT code.", "Only the nearest neighbours are listed, so longer bonds may be left out."], "caution": "Some of these results are doubtful; see the notes after them.", "values": {"host_band_gap_eV": 1.25, "stable_charges": [0], "transition_levels": []}, "structure": {"origin_choice": 2, "cell": {"a": 11.253}, "sites": [["Sc", "16c", 0, 0, 0], ["Ge", "8b", 0.375, 0.375, 0.375], ["Se", "32e", 0.2402, 0.2402, 0.2402]], "relaxed_in": "r²SCAN+rVV10", "starting_structure": "a calculated one from the Open Quantum Materials Database"}, "ground_state": {"method": "r²SCAN+rVV10", "program": "our DFT code", "energy_above_hull_meV_per_atom": 88, "magnetic_order": "none"}, "notes_on_the_results": {"notes": ["The defect is neutral at every Fermi level, with no level found in the gap. No positive state was found to be stable in the gap. No negative state was found to be stable in the gap.", "Counting from the valence-band top, the study from r²SCAN+rVV10's energies, in the same gap, has no level in the gap.", "At a charge of 0, with five unpaired electrons and 97% of the atoms' spin on one Mn, it has 4 Se at 2.54 Å, where Ge had 4 Se at 2.63 Å.", "In HSE06 some of the charge is in a band at a charge of +3, +1 and −1, so those are left out.", "At a charge of +2 at least one starting structure didn't settle, or rearranged the whole cell, and is left out. Where Mn has a partly filled d or f shell, its levels are less sure, since its structures and spins come from semilocal functionals, and a hybrid too can misplace such a shell.", "The remaining notes are on the crystal's structure and ground state.", "Another structure of this formula, one built by analogy in space group Pnma, lies 16 meV per atom below the crystal.", "At its size, the gap in r²SCAN+rVV10 is typically 20 to 40% too narrow, by our tests, and can be under half the real one."]}, "run_times": {"this_property": ["Our DFT code, r²SCAN single point, 2 runs (14 atoms): 8 s (3×3×3 k-mesh) and 10 s (5×5×5 k-mesh) on 4 vCPUs (AMD EPYC).", "Our DFT code, r²SCAN single point with band energies, 3 runs (14 atoms, 4×4×4 k-mesh): from 12 s (bands at 15 k-points) to 16 s (bands at 33 k-points) on 4 vCPUs (AMD EPYC), summing to 42 s.", "Our DFT code, HSE06 single point with band energies (14 atoms, 4×4×4 k-mesh, bands at 2 k-points): 1.9 min on 16 vCPUs (AMD EPYC).", "Our DFT code, r²SCAN single point with band energies (14 atoms, 4×4×4 k-mesh, bands at 4 k-points): 9 s on 4 vCPUs (AMD EPYC).", "Our DFT code, r²SCAN DFPT Γ-point phonons, permittivity and Born charges with their ground state (14 atoms, 4×4×4 k-mesh, 6×6×6 k-mesh for the density and further k-points of its own for the field's response): 73 s on 16 vCPUs (AMD EPYC).", "pydefect, finite-size charge corrections, 32 runs: 2 to 3 s each on 4 vCPUs, summing to 70 s.", "Its runs, timed or not, include those on the perfect crystal, and the semilocal search for the defect's structures."]}}